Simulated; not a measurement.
{"formula": "BaSr2Y6O12", "space_group": "P-6", "property": "elastic stiffness", "method": {"name": "r²SCAN, from the stresses under strains of about 1% with the atoms relaxed, at 0 K", "program": "dft", "known_error": "In our tests of r²SCAN on semiconductors and insulators without moments, the bulk modulus was typically 6% from the measured one (167 crystals), and the shear modulus 4%, mostly too high (57)."}, "notes": ["The constants are the independent ones, in Voigt's notation, with x along a and y in the plane of a and b.", "The first three moduli are a polycrystal's, as Hill's means of Reuss's and Voigt's bounds, and they give the sound speeds and the Debye temperature. The hydrostatic bulk modulus is a single crystal's, in the limit of zero pressure. The minimum conductivity is Cahill's estimate of what vibrations alone would carry in the same solid fully disordered, at high temperature, and isn't the crystal's.", "An elastically stable crystal can still have unstable vibrations.", "The remaining notes are on the crystal's structure and ground state.", "The gap in r²SCAN is typically 20 to 30% too narrow, by our tests."], "structure": {"cell": {"a": 10.29, "c": 3.437}, "sites": [["Ba", "1a", 0, 0, 0], ["Sr", "1c", "1/3", "2/3", 0], ["Sr", "1f", "2/3", "1/3", 0.5], ["Y", "3j", 0.3481, 0.0016, 0], ["Y", "3k", 0.0022, 0.6552, 0.5], ["O", "3j", 0.1153, 0.806, 0], ["O", "3j", 0.5219, 0.3932, 0], ["O", "3k", 0.1232, 0.5197, 0.5], ["O", "3k", 0.2798, 0.1011, 0.5]], "relaxed_in": "r²SCAN", "starting_structure": "a calculated one from the Materials Project"}, "values": {"bulk_modulus_GPa": 122, "shear_modulus_GPa": 65.2, "young_modulus_GPa": 166, "poisson_ratio": 0.27, "elastically_stable": true, "elastic_constants_GPa": {"C11": 189, "C12": 71.0, "C13": 80.9, "C33": 278, "C44": 64.7}, "density_g_per_cm3": 5.47, "hydrostatic_bulk_modulus_GPa": 120, "bulk_modulus_bounds_GPa": [120, 125], "shear_modulus_bounds_GPa": [64.5, 65.9], "universal_anisotropy_index": 0.14, "bulk_over_shear_modulus": 1.88, "young_moduli_along_x_y_z_GPa": [152, 152, 228], "linear_compressibilities_along_x_y_z_per_TPa": [3.33, 3.33, 1.65], "longitudinal_sound_speed_km_per_s": 6.19, "transverse_sound_speed_km_per_s": 3.45, "mean_sound_speed_km_per_s": 3.84, "debye_temperature_K": 464, "minimum_lattice_thermal_conductivity_W_per_m_K": 1.2}, "ground_state": {"method": "r²SCAN", "program": "dft", "energy_above_hull_meV_per_atom": 16, "magnetic_order": "none"}, "run_times": {"this_property": ["r²SCAN relaxation in a fixed cell for the elastic constants, 5 runs (21 atoms, 81 k-points): from 13 s (3 steps) to 40 s (5 steps) on 16 vCPUs (AMD EPYC), summing to 2.1 min."]}}